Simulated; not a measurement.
{"formula": "ThSb", "space_group": "Fm-3m", "property": "Bader charges", "method": {"name": "r²SCAN+rVV10, with Bader's analysis of the density", "program": "our DFT code", "known_error": "In our tests on over 100 crystals, our DFT code's and VASP's mean charges of an element differed by 0.01 e in the median, and by about 0.3 e at most, in perchlorates, where our DFT code's match a calculation with all the electrons."}, "notes": ["A Bader charge is not an oxidation state: in a salt it's usually smaller, and in an alloy it also counts how the atoms share the space.", "Our own script averages the atoms' charges, and gives any maximum of the density on a bond between two like atoms of a non-metal or metalloid to those atoms.", "Electrons between the atoms, as in an electride, count as an atom's unless the density has a maximum there.", "The values leave out spin–orbit coupling."], "structure": {"cell": {"a": 6.351}, "sites": [["Th", "4a", 0, 0, 0], ["Sb", "4b", 0.5, 0.5, 0.5]], "relaxed_in": "r²SCAN+rVV10", "starting_structure": "a measured one from the Crystallography Open Database"}, "values": {"mean_charges_e": {"Th": 1.71, "Sb": -1.71}, "mean_basin_volumes_Å3": {"Th": 25.6, "Sb": 38.4}}, "ground_state": {"method": "r²SCAN+rVV10", "program": "our DFT code", "energy_above_hull_meV_per_atom": 0, "magnetic_order": "none"}, "run_times": {"this_property": ["Our DFT code, r²SCAN+rVV10 single point with Bader charges (2 atoms, 15×15×15 k-mesh): 4 s on 4 vCPUs (AMD EPYC)."]}}